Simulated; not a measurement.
{"formula": "Sr2GaSn3", "space_group": "Pmm2", "property": "relaxed structure and formation energy", "method": {"name": "r²SCAN", "program": "dft", "known_error": "On alloys and other crystals with few anions or none in our tests, it missed measured formation enthalpies by 0.05 eV per atom and volumes by 1.5% on average. Its competing phases and elements may have used any of our builds. Put on one zero, their energies agreed within 0.13 meV per atom in nine of ten, but about one magnetic run in fifty ended in another state."}, "notes": ["A learned potential took the relaxation's first steps, and DFT finished it. No distortion of lower symmetry was looked for, except any that an order of spins or orbitals brings, so the crystal may be unstable against one.", "The values with spin–orbit coupling rest on a further run, with no atom moved. All the others leave it out.", "The hull is built from a list of measured and predicted phases of these elements, in the same method. Most of those were relaxed by a learned potential and then loosely by DFT, which in a few left the potential's cell as it was.", "The states at the Fermi level are averaged over about 0.1 eV.", "A label such as Sr1 counts that element's sites, in the structure's order.", "The formation energy is relative to fcc Sr (ferromagnetic in r²SCAN, unlike the real metal; the moments lower that metal by about 8 meV per Sr atom), α-Ga and grey Sn.", "Our list of phases has no other structure of this formula, so none was compared.", "r²SCAN puts grey tin, the reference for Sn, about 0.1 eV per atom too far below white tin, the metal (against the real difference in Mehl et al., arXiv:2010.07168). So a metal's formation energy can be about 0.1 eV too high for each Sn atom, as our fit to measured intermetallics also finds, with a wide scatter. That changes its energy above the hull only where elemental Sn is a competing phase."], "values": {"formation_energy_eV_per_atom": -0.508, "energy_above_hull_meV_per_atom": 111, "cohesive_energy_eV_per_atom": 3.21, "band_gap_eV": 0.0, "states_at_fermi_level_per_eV_per_atom": 0.37, "unenhanced_sommerfeld_coefficient_mJ_per_K2_per_mol_of_atoms": 0.88, "density_g_per_cm3": 5.3, "volume_Å3_per_atom": 31.37, "magnetic_order": "none", "formation_energy_with_spin_orbit_eV_per_atom": -0.509, "band_gap_with_spin_orbit_eV": 0.0, "states_at_fermi_level_with_spin_orbit_per_eV_per_atom": 0.37, "dimensions_of_bonding": 3, "is_polar": true, "nearest_neighbours_Å": {"Ga–Sn": 2.64, "Sn–Sn": 2.85, "Sr–Sn": 3.5}, "neighbours": {"Sr1": "10 Sn (4 at 3.57, 4 at 3.62 and 2 at 4.00 Å) and 2 Ga at 3.79 Å", "Sr2": "8 Sn (4 at 3.50, 2 at 3.65 and 2 at 3.86 Å) and 4 Ga at 3.54 Å", "Ga": "3 Sn (2 at 2.64 and 1 at 2.69 Å) and 6 Sr (4 at 3.54 and 2 at 3.79 Å)", "Sn1": "1 Ga at 2.69 Å, 2 Sn at 2.85 Å and 6 Sr (4 at 3.50 and 2 at 4.00 Å)", "Sn2": "2 Ga at 2.64 Å (116° apart), 1 Sn at 3.04 Å and 6 Sr (4 at 3.62 and 2 at 3.65 Å)", "Sn3": "3 Sn (2 at 2.85 and 1 at 3.04 Å) and 6 Sr (4 at 3.57 and 2 at 3.86 Å)"}, "lowest_mixture_of_other_formulas": [{"formula": "SrSn2", "space_group": "P6_3mc", "share_of_atoms": 0.5, "formation_energy_eV_per_atom": -0.604, "structure_is_by_analogy": true}, {"formula": "SrGaSn", "space_group": "P6_3/mmc", "share_of_atoms": 0.5, "formation_energy_eV_per_atom": -0.635, "structure_is_from": "the Materials Project"}], "energy_above_that_mixture_meV_per_atom": 111}, "structure": {"cell": {"a": 4.493, "b": 4.718, "c": 8.879}, "sites": [["Sr", "1a", 0, 0, 0], ["Sr", "1c", 0.5, 0, 0.4913], ["Ga", "1b", 0, 0.5, 0.334], ["Sn", "1b", 0, 0.5, 0.6368], ["Sn", "1d", 0.5, 0.5, 0.1775], ["Sn", "1d", 0.5, 0.5, 0.8347]], "relaxed_in": "r²SCAN", "before_relaxation": {"source": "a calculated one from the Alexandria database", "space_group": "Pmm2", "cell": {"a": 4.553, "b": 4.682, "c": 8.998}, "sites": [["Sr", "1a", 0, 0, 0], ["Sr", "1c", 0.5, 0, 0.4924], ["Ga", "1b", 0, 0.5, 0.3357], ["Sn", "1b", 0, 0.5, 0.6389], ["Sn", "1d", 0.5, 0.5, 0.1758], ["Sn", "1d", 0.5, 0.5, 0.8377]]}}, "notes_on_the_results": {"notes": ["No moments survive from a start with parallel spins."]}, "run_times": {"relaxation_and_ground_state": ["The learned potential PET-MAD, first guess at the structure, which DFT may not use (6 atoms): 8 s on 4 vCPUs (AMD EPYC).", "r²SCAN single point, 4 runs (6 atoms): from 18 s (180 k-points, light settings) to 37 s (448 k-points) on 4 vCPUs (Intel Xeon), summing to 1.7 min.", "r²SCAN relaxation (6 atoms, 192 k-points, 6 steps): 46 s on 4 vCPUs (Intel Xeon).", "r²SCAN single point with band energies (6 atoms, 252 k-points, bands at 228 k-points): 6 s on 16 vCPUs (AMD EPYC).", "r²SCAN single point with density of states (6 atoms, 108 k-points, 864-point k-mesh for the density of states): 53 s on 4 vCPUs (Intel Xeon).", "r²SCAN+SOC single point with density of states (6 atoms, 108 k-points, 864-point k-mesh for the density of states): 50 s on 16 vCPUs (Intel Xeon).", "Together these used 29 vCPU-minutes."]}}